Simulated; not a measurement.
{"step": "SiI2CH3* → SiICH3* + I*", "face": "Mo(110)", "about": "Part of a network of reactions for the thermal atomic layer deposition of Mo on itself. The slab was cut from the crystal at rev-vdW-DF2's lattice (a = 3.149 Å), and is 6.7 Å thick, with its lowest 50% of atoms held. In rev-vdW-DF2's tests of this slab with Cl, CO and an adatom, a finer k-mesh than the energies' moved an energy of adsorption by up to 0.03 eV (1.5%), a wider cell (where the site was the same) by 0.02 eV (0.8%), and more held layers by 0.02 eV (0.9%), where the percentages are of those energies' mean size. ", "method": "Plane-wave PAW DFT in our DFT code. rev-vdW-DF2 made the structures and vibrations, from starts that learned potentials proposed, and r²SCAN+rVV10, optB88-vdW and RPBE are single points on those structures. optB88-vdW is close kin to rev-vdW-DF2, so their agreement shows little, and RPBE has no dispersion, so it binds large fragments too weakly. A star marks what is adsorbed. Each fragment is alone in its cell on a clean face, where a film that grows is crowded and rough. Energies are electronic, with no zero-point energy unless they say so. The slab is Mo64, with its lowest 32 atoms held, in a cell of 1.12 nm² by 25 Å, with a dipole correction. Its k-mesh is 2×2 shifted for structures and 3×3 for energies, which are extrapolated from a Gaussian smearing of 0.2 eV. Each energy had a search for lower electronic states. rev-vdW-DF2's also tested for a magnet, and the other methods have spin only where it found one. Wavenumbers are with the slab held still, so by the reduced mass the stretch of a bond to one of its atoms is too low, by up to about half where that atom is much the lighter. Reactants and products are each at their lowest found, and apart, from runs that aren't among those timed here. Atoms count as bonded within 1.22 times the sum of their covalent radii plus 0.1 Å, and hollows of different stacking aren't told apart.", "search": "The learned potential PET-MAD began 18 scans and 40 guesses with the bonds half made, and refined the lowest, which it also tried at 24 other places. Another learned potential climbed from 32 copies of the lowest tops. DFT tried 3 of the lowest paths, and a lower one may exist. Moves between sites and conformers are taken to be faster than the step. One calculator jumped between all these structures, which is the likely cause of any warning on its trajectory's energy.", "known_errors": ["Against 15 barriers of small molecules on Ru, Rh, Ir and NiAl, derived from measurements (three are those of functionals that match molecular beams, one of them RPBE), the mean absolute error was 0.41 eV (46% of the mean size) in rev-vdW-DF2, 0.50 (55%) in r²SCAN+rVV10, 0.35 (39%) in optB88-vdW and 0.16 (18%) in RPBE. On average rev-vdW-DF2 put the 7 from the gas 0.56 eV (77%) too low, the 5 splittings on the surface 0.29 eV (31%) too low and the 3 recombinations 0.28 eV (22%) too high. In rev-vdW-DF2, 29 differences between them of over 0.2 eV (0.87 on average) were 58% off, and 86% had the right sign. So rev-vdW-DF2 missed our pass mark (0.2 eV and 25%, with differences under 50% off and 85% right in sign). RPBE met it. Trends between faces are barely tested. No measured case had a halogen, a precursor or a large ligand, or was on Mo or a silicide.", "A random 162 steps were searched again on PET-MAD alone, about three times as hard and from another seed. In rev-vdW-DF2 its top was over 0.1 eV lower (about 14% of a typical barrier) in 24, and that much higher in 11. Only 10 of the lower ones were converged saddles that lead to the products, and those were at most 0.5 eV lower.", "As a test of the program alone, VASP made r²SCAN+rVV10 single points on the same structures for 1099 steps of smaller fragments without spin. Its barriers differed from our DFT code's by a mean 0.004 eV (0.6% of their mean size), and by at most 0.03."], "outcome": "The top is a saddle that was converged on DFT's forces, with a negative curvature along its mode. DFT relaxations from its two sides gave the structures before and after it. Those could stop at 0.05 eV/Å, so either may be a shelf and no true minimum. The saddle's mode hardly changes the reacting Si–I distance, so it's mainly another motion, such as a turn, a slide or an approach to the slab.", "top_above_the_reactants_eV": {"rev-vdW-DF2": 0.06, "r²SCAN+rVV10": 0.08, "optB88-vdW": 0.06, "RPBE": 0.11, "range": "0.05 eV, of values near zero (0.02 eV without RPBE)"}, "rates": {"about": "By transition-state theory, at kT/h over the highest in free energy of the top and the two sides, with no tunnelling, diffusion or count of equivalent paths. Where two fragments meet, a constant is per site, and is to be multiplied by both coverages. The adsorbate's atoms vibrate harmonically on a rigid slab, with imaginary modes and those under 50 cm⁻¹ raised to that, which understates the entropy of what is loosely bound.", "°C": [200, 300, 400], "forward": {"rev-vdW-DF2_zero_point_change_to_the_top_eV": -0.01, "rev-vdW-DF2_prefactor_over_the_top_at_300_°C_per_s": "2.0e+12", "log10_rate_constant_per_s": {"rev-vdW-DF2": [11.8, 11.9, 11.9], "r²SCAN+rVV10": [11.5, 11.7, 11.8], "optB88-vdW": [11.8, 11.9, 11.9], "RPBE": [11.3, 11.5, 11.6], "range": [0.5, 0.4, 0.3], "range_without_RPBE": [0.3, 0.2, 0.1]}}}, "in_rev-vdW-DF2": {"apart": {"SiI2CH3*": "I to 3 Mo (×2)", "I*": "I to 3 Mo"}, "along_the_path": {"before": {"eV_against_the_top_on_the_structures_mesh": 0.0, "parting_Si5–I6_Å": 2.86, "bonded": "I to 3 Mo; I to 2 Mo"}, "top": {"eV_against_the_top_on_the_structures_mesh": 0.0, "parting_Si5–I6_Å": 2.88, "bonded": "I to 3 Mo (×2)"}, "after": {"eV_against_the_top_on_the_structures_mesh": -3.66, "parting_Si5–I6_Å": 3.53, "bonded": "Si to 4 Mo; I to 3 Mo (×2)"}}, "at_the_top": {"bonds_to_the_slab_Å": {"I6–Mo(s)": [2.81, 2.89, 3.01], "I7–Mo(s)": [2.83, 2.84, 3.39]}, "own_bonds_Å": {"C1–H2": 1.1, "C1–H3": 1.1, "C1–H4": 1.11, "C1–Si5": 1.9, "Si5–I6": 2.88, "Si5–I7": 2.83}, "bader_charge_e": -0.53, "bader_charges_e": {"C1": -0.75, "H2": 0.02, "H3": 0.03, "H4": -0.0, "Si5": 0.97, "I6": -0.4, "I7": -0.39}, "work_function_eV": {"clean": 4.84, "with_it": 4.16}, "d_band_centre_of_the_bonded_atoms_when_clean_eV": -0.21, "largest_move_of_a_slab_atom_Å": 0.11, "wavenumbers_cm-1": "20i 33 49 65 69 100 107 113 124 134 162 191 604 641 684 1195 1338 1362 2803 2942 2992", "structure_Å": "C1 0.00 0.00 3.69; H2 -0.25 0.97 4.16; H3 -0.60 -0.79 4.18; H4 -0.34 0.05 2.63; Si5 1.85 -0.38 3.90; I6 2.64 1.93 2.38; I7 1.81 -2.81 2.47; Mo(s) 1.29 2.72 0.05; Mo(s) 2.32 0.11 0.00; Mo(s) 4.15 2.64 0.01; Mo(s) 3.24 -2.51 0.04; Mo(s) 1.39 -5.08 -0.02; Mo(s) 0.40 -2.44 0.05"}}, "notes": ["SiICH3* has no energy, as it relaxed to SiCH3* + I*.", "Past the top further bonds part, to give SiCH3* + 2 I*, so the path doesn't end at the equation's products, and any backward rate follows only from detailed balance."], "run_times": ["a search for a fragment's poses with the learned potential PET-MAD (71 atoms): 166 s on 16 vCPUs (AMD EPYC).", "a search for a step's saddles with the learned potential PET-MAD (71 atoms): 505 s on 16 vCPUs (AMD EPYC).", "rev-vdW-DF2 search for a saddle and its ends in our DFT code, with the learned potential PET-MAD choosing the steps, 2 runs (71 atoms): 691 to 912 s each on 16 vCPUs (AMD EPYC).", "rev-vdW-DF2 relaxation of a slab in our DFT code (64 atoms): 29 s on 16 vCPUs (AMD EPYC).", "rev-vdW-DF2 single point on a slab in our DFT code, with a search for lower electronic states, 3 runs (64 to 71 atoms): 20 to 281 s each on 16 vCPUs (AMD EPYC).", "r²SCAN+rVV10 single point on a slab in our DFT code, with a search for lower electronic states, 2 runs (64 to 71 atoms): 160 to 166 s each on 16 vCPUs (AMD EPYC).", "optB88-vdW single point on a slab in our DFT code, with a search for lower electronic states, 2 runs (64 to 71 atoms): 41 to 50 s each on 16 vCPUs (AMD EPYC).", "RPBE single point on a slab in our DFT code, with a search for lower electronic states, 2 runs (64 to 71 atoms): 40 to 45 s each on 16 vCPUs (AMD EPYC).", "searches for saddles and their ends with a learned potential, and not DFT (71 atoms): 15 s on one shared H100.", "rev-vdW-DF2 force constants of an adsorbate by finite differences in our DFT code, 2 runs (71 atoms): 182 to 357 s each on 16 vCPUs (AMD EPYC)."]}